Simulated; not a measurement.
{"formula": "La2Sc4Sn3O2", "space_group": "I4/mmm", "property": "Mössbauer parameters", "of": {"nucleus": "119Sn"}, "method": {"name": "r²SCAN", "program": "dft", "known_error": "In our tests its isomer shifts missed 27 measured ones by 0.12 mm/s on average, and its splittings were typically a quarter off, and too large for tin(II)."}, "notes": ["The parameters are for atoms at rest. Velocities are for the γ ray of 23.87 keV. The splitting has the sign of eQVzz, for the excited level's tabulated quadrupole moment Q of −132 mb (Stone, IAEA, INDC(NDS)-0833, 2021). A site's number counts its element's sites in the structure's order.", "The hyperfine field rests on the calculated magnetic order, leaves out its orbital and dipolar parts, and isn't given as a value. At Sb in Pd₂MnSb it was 15% too large (Phys. Rev. C 13, OSTI 7362589).", "The isomer shift is against CaSnO₃ or SnO₂, from the density at the nucleus by a straight line that is fitted to the measured shifts of 27 sites. How well it ranks similar crystals hasn't been tested.", "Spin–orbit coupling is left out, which can move the gradients at and beside Sn. In our tests it moved some heavy elements' by next to nothing, and Bi's in Bi₂Se₃ by over half.", "The gradients are those of the magnetic state, whose order, uneven filling of the orbitals or slight distortion can give a site a gradient or an asymmetry that the structure's symmetry forbids.", "The remaining notes are on the crystal's structure and ground state.", "r²SCAN can give a metal moments that are too large, or that the real one lacks, and can choose the wrong order."], "values": {"sites": {"Sn1": {"isomer_shift_mm_per_s": 1.76, "quadrupole_splitting_mm_per_s": -0.21, "Vzz_1e21_V_per_m2": 2.48, "asymmetry": 0, "Vzz_axis": "along c", "contact_hyperfine_field_T": null}, "Sn2": {"isomer_shift_mm_per_s": 1.83, "quadrupole_splitting_mm_per_s": -0.16, "Vzz_1e21_V_per_m2": 1.91, "asymmetry": 0, "Vzz_axis": "along c", "contact_hyperfine_field_T": null}}, "mean_isomer_shift_mm_per_s": 1.81}, "structure": {"cell": {"a": 4.447, "c": 25.079}, "sites": [["La", "4e", 0, 0, 0.3051], ["Sc", "8g", 0, 0.5, 0.0791], ["Sn", "2a", 0, 0, 0], ["Sn", "4e", 0, 0, 0.1646], ["O", "4e", 0, 0, 0.4134]], "relaxed_in": "r²SCAN", "starting_structure": "a calculated one from the Alexandria database"}, "ground_state": {"method": "r²SCAN", "program": "dft", "energy_above_hull_meV_per_atom": 56, "magnetic_order": "ferromagnetic", "kind_of_order_is_decided_in_this_method": false}, "notes_on_the_results": {"notes": ["At Sn1 the calculation gives a contact hyperfine field of −5.6 T, counted as positive along the crystal's net spin moment.", "At Sn2 the calculation gives a contact hyperfine field of −8.8 T, counted as positive along the crystal's net spin moment.", "By Löwdin's projections, Sn1's valence shell holds 1.43 s and 3.59 p electrons, of which the p orbital along the axis of Vzz holds 1.15 electrons, and the two across it 1.22 each on average; Sn2's valence shell holds 1.37 s and 3.32 p electrons, of which the p orbital along the axis of Vzz holds 1.15 electrons, and the two across it 1.08 each on average. These counts move charge from anions to cations, so they compare only between sites with like neighbours, and to about 0.03 electron. In our tests an imbalance of under 0.2 electron followed the gradient poorly. In a few test crystals an s electron was worth about +3.6 mm/s of shift, and a p electron −0.4."]}, "run_times": {"this_property": ["r²SCAN single point with electric field gradients, 2 runs (11 atoms, spin-polarised): 13 s (400 k-points) and 35 s (800 k-points) on 16 vCPUs (AMD EPYC).", "r²SCAN single point (11 atoms, 400 k-points, spin-polarised): 32 s on 16 vCPUs (AMD EPYC).", "Together these used 21 vCPU-minutes."]}}